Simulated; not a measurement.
{"formula": "Fe3Co4Zn", "space_group": "P4/mmm", "property": "Bader charges", "method": {"name": "r²SCAN, with Bader's analysis of the density", "program": "our DFT code", "known_error": "In our tests on over 100 crystals, our DFT code's and VASP's mean charges of an element differed by 0.01 e in the median, and by about 0.3 e at most, in perchlorates, where our DFT code's match a calculation with all the electrons."}, "notes": ["A Bader charge is not an oxidation state: in a salt it's usually smaller, and in an alloy it also counts how the atoms share the space.", "Our own script averages the atoms' charges, and gives any maximum of the density on a bond between two like atoms of a non-metal or metalloid to those atoms.", "Electrons between the atoms, as in an electride, count as an atom's unless the density has a maximum there.", "The remaining notes are on the crystal's structure and ground state.", "r²SCAN puts the magnetic metals Cr, Fe and Co too low in energy beside many of their compounds, so one that has been made can seem unstable, most of all where that element is among its competing phases.", "r²SCAN can give a metal moments that are too large, or that the real one lacks, and can choose the wrong order."], "values": {"mean_charges_e": {"Fe": 0.27, "Co": -0.24, "Zn": 0.12}, "mean_basin_volumes_Å3": {"Fe": 10.8, "Co": 11.8, "Zn": 11.1}}, "structure": {"cell": {"a": 4, "c": 5.669}, "sites": [["Fe", "1a", 0, 0, 0], ["Fe", "1b", 0, 0, 0.5], ["Fe", "1c", 0.5, 0.5, 0], ["Co", "4i", 0, 0.5, 0.2423], ["Zn", "1d", 0.5, 0.5, 0.5]], "relaxed_in": "r²SCAN", "starting_structure": "a calculated one from the Alexandria database"}, "ground_state": {"method": "r²SCAN", "program": "our DFT code", "energy_above_hull_meV_per_atom": 29, "magnetic_order": "ferromagnetic"}, "notes_on_the_results": {"notes": ["The remaining notes are on the crystal's structure and ground state.", "Another structure of this formula, one from our own calculations in space group R-3m, lies 8 meV per atom below the crystal."]}, "run_times": {"this_property": ["Our DFT code, r²SCAN single point with Bader charges (8 atoms, 972 k-points, spin-polarised): 89 s on 4 vCPUs (AMD EPYC)."]}}